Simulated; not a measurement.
{"property": "core-level binding energies and their shifts (XPS)", "surface": "Mo(110), with half a layer of O in threefold hollows (2×1)", "species": "SiH2(NHtBu)2 (bis(tert-butylamino)silane), after a reaction on the surface. It is split into C8H21N2Si (bonded to the surface's O) and H (bonded to the surface's Mo). Within the adsorbate 1 Si–H bond opened.", "structure_from": "r²SCAN+rVV10 in our DFT code relaxed it, after a search with a learned potential. That search was for the whole adsorbate and met this product on the way, so other products may lie lower, and the barrier to it wasn't calculated. In that functional it lies at -2.53 eV from the clean slab and the free adsorbate.", "series": ["Core levels of the products of the adsorption of the disubstituted silanes, SiH2X2, on Mo(110), with half a layer of O in threefold hollows (2×1), changing the group X", "Core levels of the products of the adsorption of SiH2(NHtBu)2 on metals with adsorbed O, changing the metal, with its usual cover of O", "Core levels of the products of the adsorption of SiH2(NHtBu)2 on the metals, nitrides and oxides that meet in selective deposition, changing the surface"], "slab": "The slab was cut from the bulk crystal, with 4 atomic layers. The lowest 2 are held at the bulk's places. Its pattern was then repeated in a wider cell. Here its cell has 104 Mo, 13 O, Si, 22 H, 8 C and 2 N in all, on 1.82 nm², which makes 0.55 of the added species per nm². The pattern of O is borrowed from W(110).", "definition": "A binding energy is the energy that takes one electron out of that atom's core shell, with the other electrons relaxed and the nuclei held, as in the main line of an X-ray photoelectron spectrum (XPS). It counts from the Fermi level. For a shift from a gas, the clean face's work function is added. A shift is this line less the other, so that a positive one is a higher binding energy. Its initial-state part is the change in the depth of the shell's Kohn–Sham level without a hole, and its final-state part is the rest, which is negative where the hole is better screened. Satellites, multiplets and vibrations are left out.", "method": "Plane-wave PAW DFT in VASP 6.6.1, in r²SCAN, RPBE and PBEsol, all on that one structure, with a cutoff of 450 eV, real-space projectors, Gaussian smearing of 0.15 eV, a shifted 3×3 mesh, and the Coulomb kernel cut off across the vacuum. The PAW files are Mo_sv, O, Si_GW, H, C and N_GW. Each energy is the difference of two self-consistent total energies, with and without the hole (ΔSCF). The hole is spherical and has no spin, and the rest of the core is frozen. The runs have no spin. The electron goes to the Fermi level. Our own classical correction, for a charge and its mirror image with the calculated dipole, takes out the repulsion of the hole's periodic images. Charges are Bader's, from critic2, and count the hole's own. They're only a rough guide to a shift, since a hole makes its atom's basin swell, and the border between two atoms of one element moves easily. So a species' gain of Bader electrons overstates what the hole draws from the slab, most of all where its atom is bonded to the surface. A bond here is a distance within about 0.4 Å of the sum of two covalent radii. For H that is 0.3 Å, so a line's fragment may be named without an H that bridges to the surface.", "scale": "The calculation gives only differences, so each functional is made to match one measured line of each element, which no shift depends on: Si 2p3/2 at 107.1 eV in SiH4 gas (our estimate from the 107.3 eV that Ozaki et al., 2016 give for Si 2p, which we take for the doublet's centre); N 1s at 405.52 eV in NH3 gas (as given by Jana and Herbert, 2023); C 1s at 290.84 eV in CH4 gas (as given by Wang and Chong, 2025); O 1s at 539.9 eV in H2O gas (as given by Ozaki et al., 2016); Mo 3d5/2 at 227.9 eV from the Fermi level in molybdenum (as given by the X-Ray Data Booklet).", "known_errors": "Our lab check was on faces of metals, clean and with atoms or small molecules. r²SCAN missed 19 measured shifts of the substrate's own top atoms by 0.07 eV on average, or 20% of their mean size (RPBE by 0.06 eV and PBEsol by 0.06 eV), and by 0.1 at most, and had the right sign in 15 of the 15 of 0.2 eV or more. It missed 34 binding energies by 0.20 eV on average, or 0.05% (RPBE by 0.26 eV and PBEsol by 0.27 eV), and by 0.7 at most. In a change of those from one species or surface to another it missed by 0.29 eV, or 23% of the changes' mean size. That met our own marks. It had no case like this one, with such a species on this sort of substrate, so these values' errors may be larger. On the molecules by which we chose the PAW files, r²SCAN's shifts differed on average from those of all-electron PySCF, whose whole core relaxes, by 0.18 eV for Si (7%; 6 molecules; 0.11 eV in the final-state part alone), 0.04 eV for N (1%; 8 molecules; 0.02 eV in the final-state part alone), 0.05 eV for C (1%; 10 molecules; 0.03 eV in the final-state part alone), 0.03 eV for O (2%; 8 molecules; 0.05 eV in the final-state part alone) and 0.17 eV for Mo (3%; 4 molecules; 0.04 eV in the final-state part alone). In tests on Al, Cu or Ru, a line moved by 0.02 eV on average and 0.07 at most with the holes twice as far apart, at the same coverage (6 holes, in PBEsol); by 0.01 eV on average and 0.02 at most with a finer k-mesh (6 holes, in PBEsol); by 0.04 eV on average and 0.14 at most with a cutoff of 600 eV and exact projectors (6 holes, in r²SCAN). At the top of a tall species the holes' distance moved one by 0.11 eV. No thicker slab of a metal was tested. No shift of a surface species from a free molecule was checked against measurements, and such a one also has the error of the face's vacuum level. The lines are for this coverage, and include the field of the species in the other cells. In three PBEsol tests outside metals, a quarter of the coverage moved a line by 0.14 to 0.37 eV, or 14 to 27% of the species' change to the vacuum level. A line also depends on its structure: bonds 0.02 Å shorter moved one molecule's Hf 4f by 0.22 eV.", "substrate": {"about": "Its own lines are of a hole in a supercell of 64 atoms of the bulk crystal, at the slab's calculated lattice. The scales' crystals have lattices of their own, so even a pure metal's line can differ a little from the one that sets its scale.", "binding_energy_eV": {"Mo 3d5/2": {"r²SCAN": 227.9, "RPBE": 227.9, "PBEsol": 227.9}}, "clean_face's_work_function_eV": {"r²SCAN": 5.09, "RPBE": 4.9, "PBEsol": 5.16}, "work_function_with_the_species_in_r²SCAN_eV": 4.15}, "lines": [{"line": "Si 2p3/2", "atom": "Si1", "which_is": "Si in C8H21N2Si, bonded to H and 2 N, and to O of the surface", "atoms_like_it_with_itself": 1, "bond_lengths_ang": {"H": [1.47], "N": [1.68, 1.75], "surface O": [1.68]}, "height_over_the_clean_face's_outermost_heavy_atom_ang": 1.8, "binding_energy_eV": {"r²SCAN": 101.75, "RPBE": 101.73, "PBEsol": 101.64}, "shifts": [{"from": "free SiH2(NHtBu)2's Si bonded to 2 H and 2 N", "eV": {"r²SCAN": 0.57, "RPBE": 0.46, "PBEsol": 0.58}, "initial-state_part_in_r²SCAN_eV": 2.36, "final-state_part_in_r²SCAN_eV": -1.79}], "in_r²SCAN": {"bader_charge_without_and_with_the_hole_e": [2.99, 2.77], "species'_gain_of_bader_electrons_with_the_hole": 0.43, "correction_for_the_hole's_images_already_included_eV": -0.05}}, {"line": "N 1s", "atom": "N2", "which_is": "N in C8H21N2Si, bonded to H, C and Si", "atoms_like_it_with_itself": 1, "bond_lengths_ang": {"H": [1.01], "C": [1.48], "Si": [1.68]}, "height_over_the_clean_face's_outermost_heavy_atom_ang": 2.6, "binding_energy_eV": {"r²SCAN": 398.5, "RPBE": 398.55, "PBEsol": 398.57}, "shifts": [{"from": "free SiH2(NHtBu)2's N bonded to H, C and Si", "eV": {"r²SCAN": 0.03, "RPBE": -0.03, "PBEsol": 0.06}, "initial-state_part_in_r²SCAN_eV": 1.6, "final-state_part_in_r²SCAN_eV": -1.57}], "in_r²SCAN": {"bader_charge_without_and_with_the_hole_e": [-1.62, -1.38], "species'_gain_of_bader_electrons_with_the_hole": 0.25, "correction_for_the_hole's_images_already_included_eV": -0.11}}, {"line": "N 1s", "atom": "N3", "which_is": "N in C8H21N2Si, bonded to H, C and Si", "atoms_like_it_with_itself": 1, "bond_lengths_ang": {"H": [1.02], "C": [1.51], "Si": [1.75]}, "hydrogen_bonds": ["donated to O, 2.20 Å from the H"], "height_over_the_clean_face's_outermost_heavy_atom_ang": 1.6, "binding_energy_eV": {"r²SCAN": 398.54, "RPBE": 398.59, "PBEsol": 398.64}, "shifts": [{"from": "free SiH2(NHtBu)2's N bonded to H, C and Si", "eV": {"r²SCAN": 0.08, "RPBE": 0.01, "PBEsol": 0.13}, "initial-state_part_in_r²SCAN_eV": 2.33, "final-state_part_in_r²SCAN_eV": -2.25}], "in_r²SCAN": {"bader_charge_without_and_with_the_hole_e": [-1.55, -1.38], "species'_gain_of_bader_electrons_with_the_hole": 0.32, "correction_for_the_hole's_images_already_included_eV": -0.05}}, {"line": "C 1s", "atom": "C4", "which_is": "C in C8H21N2Si, bonded to N and 3 C", "atoms_like_it_with_itself": 2, "bond_lengths_ang": {"N": [1.48], "C": [1.53, 1.53, 1.53]}, "height_over_the_clean_face's_outermost_heavy_atom_ang": 3.3, "binding_energy_eV": {"r²SCAN": 286.33, "RPBE": 286.4, "PBEsol": 286.4}, "shifts": [{"from": "free SiH2(NHtBu)2's C bonded to N and 3 C", "eV": {"r²SCAN": 0.02, "RPBE": -0.03, "PBEsol": 0.04}, "initial-state_part_in_r²SCAN_eV": 1.27, "final-state_part_in_r²SCAN_eV": -1.25}], "in_r²SCAN": {"bader_charge_without_and_with_the_hole_e": [0.41, -0.68], "species'_gain_of_bader_electrons_with_the_hole": 0.21, "range_of_the_like_atoms'_initial-state_shifts_from_this_one_eV": [0.0, 0.15], "correction_for_the_hole's_images_already_included_eV": -0.19}}, {"line": "C 1s", "atom": "C5", "which_is": "C in C8H21N2Si, bonded to 3 H and C", "atoms_like_it_with_itself": 6, "bond_lengths_ang": {"H": [1.09, 1.09, 1.09], "C": [1.52]}, "height_over_the_clean_face's_outermost_heavy_atom_ang": 2.6, "binding_energy_eV": {"r²SCAN": 284.61, "RPBE": 284.71, "PBEsol": 284.6}, "shifts": [{"from": "free SiH2(NHtBu)2's C bonded to 3 H and C", "eV": {"r²SCAN": -0.45, "RPBE": -0.51, "PBEsol": -0.42}, "initial-state_part_in_r²SCAN_eV": 1.04, "final-state_part_in_r²SCAN_eV": -1.49}], "in_r²SCAN": {"bader_charge_without_and_with_the_hole_e": [0.0, -1.13], "species'_gain_of_bader_electrons_with_the_hole": 0.23, "range_of_the_like_atoms'_initial-state_shifts_from_this_one_eV": [-0.04, 0.29], "correction_for_the_hole's_images_already_included_eV": -0.11}}, {"line": "O 1s", "atom": "O6", "which_is": "surface O bonded to 3 Mo, and to Si of the species", "atoms_like_it_with_itself": 1, "bond_lengths_ang": {"Mo": [2.11, 2.11, 2.24], "species Si": [1.68]}, "height_over_the_clean_face's_outermost_heavy_atom_ang": 0.2, "binding_energy_eV": {"r²SCAN": 531.71, "RPBE": 531.7, "PBEsol": 531.89}, "in_r²SCAN": {"bader_charge_without_and_with_the_hole_e": [-1.42, -0.92], "correction_for_the_hole's_images_already_included_eV": -0.01}}, {"line": "Mo 3d5/2", "atom": "Mo7", "which_is": "surface Mo bonded to O, H and 10 Mo", "atoms_like_it_with_itself": 2, "bond_lengths_ang": {"O": [2.05], "H": [2.06], "Mo": "2.60 to 3.21"}, "height_over_the_clean_face's_outermost_heavy_atom_ang": -1.2, "binding_energy_eV": {"r²SCAN": 227.99, "RPBE": 227.95, "PBEsol": 227.95}, "shifts": [{"from": "the substrate's own line", "eV": {"r²SCAN": 0.1, "RPBE": 0.06, "PBEsol": 0.05}, "initial-state_part_in_r²SCAN_eV": 0.23, "final-state_part_in_r²SCAN_eV": -0.13}], "in_r²SCAN": {"bader_charge_without_and_with_the_hole_e": [0.46, 0.01], "correction_for_the_hole's_images_already_included_eV": 0.0}}, {"line": "Mo 3d5/2", "atom": "Mo8", "which_is": "surface Mo bonded to H, 2 O and 10 Mo", "atoms_like_it_with_itself": 1, "bond_lengths_ang": {"H": [2.04], "O": [2.08, 2.11], "Mo": "2.63 to 3.21"}, "height_over_the_clean_face's_outermost_heavy_atom_ang": -1.1, "binding_energy_eV": {"r²SCAN": 228.27, "RPBE": 228.22, "PBEsol": 228.22}, "shifts": [{"from": "the substrate's own line", "eV": {"r²SCAN": 0.37, "RPBE": 0.33, "PBEsol": 0.33}, "initial-state_part_in_r²SCAN_eV": 0.49, "final-state_part_in_r²SCAN_eV": -0.12}], "in_r²SCAN": {"bader_charge_without_and_with_the_hole_e": [0.62, 0.17], "correction_for_the_hole's_images_already_included_eV": 0.0}}], "agreement_of_the_functionals": {"shifts_whose_sign_they_agree_on": 3, "shifts_whose_sign_they_disagree_on": 0, "other_shifts_within_0.1_eV_of_zero_in_one_or_more": 4, "their_mean_span": "0.08 eV, or 36% of the shifts' mean size"}, "clean_face's_top_atoms'_binding_energies_in_r²SCAN_eV": ["O bonded to 3 Mo, 0.0 Å deep: 530.12", "Mo bonded to 2 O and 10 Mo, 1.1 Å deep: 228.29", "Mo bonded to O and 10 Mo, 1.2 Å deep: 228.05", "Mo bonded to 14 Mo, 3.4 Å deep: 228.01"], "structure": {"about": "In Å, with z along the outward normal. The atoms with lines are numbered, and the rest of the species and the slab's nearest atoms follow.", "cell_ang": [[13.704, 0.0, 0.0], [-5.41, 13.261, 0.0], [0.0, 0.0, 24.0]], "atoms": ["Si1 0.00 0.00 0.00", "N2 -1.27 -0.81 0.75", "N3 -0.20 1.73 -0.18", "C4 -1.28 -2.06 1.54", "C5 -0.52 3.96 0.82", "O6 0.04 -0.35 -1.64", "Mo7 -0.68 -3.70 -3.00", "Mo8 -1.59 -0.62 -2.95", "H 1.31 -0.33 0.58", "C -2.66 -2.70 1.39", "C -0.22 -3.02 1.00", "C -1.00 -1.75 3.01", "H -2.73 -3.61 1.98", "H -3.44 -2.01 1.74", "H -2.87 -2.95 0.35", "H 0.79 -2.60 1.08", "H -0.23 -3.96 1.57", "H -0.41 -3.27 -0.04", "H -1.04 -2.65 3.61", "H -1.74 -1.04 3.39", "H -0.01 -1.30 3.12", "H -2.20 -0.45 0.58", "C 0.23 2.64 0.95", "C -0.13 2.01 2.30", "C 1.74 2.86 0.87", "H -0.25 4.48 -0.10", "H -1.60 3.80 0.84", "H -0.26 4.61 1.65", "H -1.20 1.79 2.36", "H 0.42 1.08 2.48", "H 0.13 2.70 3.10", "H 2.01 3.40 -0.03", "H 2.28 1.91 0.88", "H 2.07 3.44 1.73", "H -1.19 1.91 -0.35", "H -1.77 -2.34 -1.89", "O -1.05 -5.32 -1.79", "O -2.49 0.84 -1.76", "Mo 0.97 -1.69 -2.98", "Mo 0.36 1.54 -2.81", "O 1.13 4.94 -1.81", "O 3.65 3.90 -1.81", "O -1.40 5.95 -1.81", "Mo -3.25 -2.66 -2.97", "O -3.59 -4.29 -1.80", "Mo -0.48 -5.24 -5.14", "Mo -1.92 0.88 -5.13", "Mo 1.80 -4.71 -2.98", "O 2.57 -1.23 -1.81", "Mo -1.19 -2.18 -5.19", "Mo -4.12 0.38 -2.92", "Mo -0.53 4.49 -2.94", "Mo -2.69 -5.73 -2.93", "Mo -2.16 2.44 -3.02", "Mo 2.00 3.46 -2.93", "Mo 1.34 -3.20 -5.21", "Mo -0.17 -6.75 -2.92", "Mo 0.60 -0.13 -5.11", "Mo -3.72 -1.15 -5.19"]}, "run_times": ["the ground state of a slab in VASP, in PBEsol and then RPBE and then r²SCAN (150 atoms): 4,834 s on 32 vCPUs (AMD EPYC).", "a core hole of a slab in VASP, in PBEsol and then RPBE and then r²SCAN, 8 runs (150 atoms): 5,887 to 9,612 s each on 32 vCPUs (AMD EPYC, Intel Xeon)."]}